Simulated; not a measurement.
{"formula": "K2PrBr5", "space_group": "Pnma", "property": "Bader charges", "method": {"name": "r²SCAN+rVV10, with Bader's analysis of the density", "program": "our DFT code", "known_error": "In our tests on ten compounds of lanthanides with 4f in the core, our DFT code's charge on the lanthanide was 0.03 to 0.08 e higher than VASP's, and no other element's differed by more."}, "notes": ["A Bader charge is not an oxidation state: in a salt it's usually smaller, and in an alloy it also counts how the atoms share the space.", "Our own script averages the atoms' charges, and gives any maximum of the density on a bond between two like atoms of a non-metal or metalloid to those atoms.", "The remaining notes are on the crystal's structure and ground state.", "Pr is calculated as trivalent, with its 4f electrons held in the core, so their moment and levels are left out. Its PAW file is pslibrary's, regenerated with an added f projector that was set by agreement with VASP.", "The gap in r²SCAN+rVV10 is usually too narrow, but the 4f levels that are left out, above all Pr's and Tb's, can really lie inside a wide gap, and make the real one narrower still."], "structure": {"cell": {"a": 13.174, "b": 9.166, "c": 8.355}, "sites": [["K", "8d", 0.172, 0.0054, 0.0572], ["Pr", "4c", 0.0074, 0.25, 0.5816], ["Br", "4c", 0.0053, 0.25, 0.9378], ["Br", "4c", 0.1855, 0.25, 0.3684], ["Br", "4c", 0.2886, 0.25, 0.8345], ["Br", "8d", 0.0787, 0.5464, 0.6721]], "relaxed_in": "r²SCAN+rVV10", "starting_structure": "a calculated one from the Materials Project"}, "values": {"mean_charges_e": {"K": 0.85, "Pr": 2.06, "Br": -0.75}, "mean_basin_volumes_Å3": {"K": 21.1, "Pr": 20.1, "Br": 38.0}}, "ground_state": {"method": "r²SCAN+rVV10", "program": "our DFT code", "energy_above_hull_meV_per_atom": 0, "magnetic_order_without_4f_moments": "none"}, "run_times": {"this_property": ["Our DFT code, r²SCAN+rVV10 single point with Bader charges (32 atoms, 36 k-points): 33 s on 16 vCPUs (AMD EPYC)."]}}